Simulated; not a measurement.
{"formula": "EuNiAs2", "space_group": "Cmcm", "property": "magnetic ground state among collinear orders", "method": {"name": "r²SCAN", "program": "dft", "known_error": "On compounds whose moments are Eu's in our tests, it told rightly whether a magnet has a net moment or is an antiferromagnet in 40 of 65, gave a net moment to 25 of the 51 antiferromagnets, and gave moments to all 6 that have no magnetic order. Its competing phases and elements may have used any of our builds. Put on one zero, their energies agreed within 0.13 meV per atom in nine of ten, but about one magnetic run in fifty ended in another state."}, "notes": ["The moments are spins alone, and a site's is that within a sphere whose radius is about 0.4 of its atom's shortest bond.", "A label such as As1 counts that element's sites, in the structure's order.", "r²SCAN puts Eu's filled 4f levels too high, which narrows the gap of a compound of divalent Eu or closes it, and its volume can be 5% too small.", "r²SCAN can choose the wrong magnetic order in a metal."], "caution": "Some of these results are doubtful; see the notes after them.", "values": {"magnetic_order": "antiferromagnetic", "kind_of_order_is_decided_in_this_method": true, "net_moment_μB_per_formula_unit": 0.0, "site_moments_μB": {"Eu": [6.74, -6.74], "Ni": [0.05, -0.05], "As1": [0.03, -0.03]}, "list_of_orders": [{"order": "the ground state's order (spins opposed in none of the Eu–Eu pairs at 4.07 Å, none at 4.30 Å and all at 5.54 Å)", "energy_meV_per_magnetic_atom": -4.4}, {"order": "spins opposed in none of the Eu–Eu pairs at 4.07 Å, all at 4.30 Å and half at 5.54 Å", "energy_meV_per_magnetic_atom": -3.8}, {"order": "parallel spins", "energy_meV_per_magnetic_atom": 0}, {"order": "spins opposed in all of the Eu–Eu pairs at 4.07 Å, none at 4.30 Å and none at 5.54 Å", "energy_meV_per_magnetic_atom": 1.1}]}, "structure": {"cell": {"a": 4.298, "b": 15.995, "c": 4.458}, "sites": [["Eu", "4c", 0, 0.1065, 0.25], ["Ni", "4c", 0, 0.3132, 0.25], ["As", "4c", 0, 0.459, 0.25], ["As", "4c", 0, 0.748, 0.25]], "relaxed_in": "r²SCAN", "starting_structure": "a calculated one from the Alexandria database"}, "ground_state": {"method": "r²SCAN", "program": "dft", "energy_above_hull_meV_per_atom": 0}, "notes_on_the_results": {"notes": ["By their coarse meshes of k-points, the list's energies can be several meV off.", "Spins are parallel out to 4.46 Å, and opposed in all of the Eu–Eu pairs at 5.54 Å and in none at 5.92 Å. The spins form (010) layers 3.4 to 4.6 Å apart, two up and two down.", "This is the lowest state found from eight collinear starts. The list's distances and energies, per Eu, are from rougher runs with fewer k-points, on the structure relaxed from parallel spins. With the full k-points, and relaxed only where that promised a gain, this state lies 4.8 meV per Eu below parallel spins. Relaxing this order promised next to no gain, so its structure is the one to which the parallel start relaxed. The list leaves out further states, from +2.0 up."]}}